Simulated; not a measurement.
{"subject": "GaAs with C on 3.12% of the As sites (6.9×10²⁰ cm⁻³)", "series": ["Dopants on 3.12% of the As sites of GaAs (6.9×10²⁰ cm⁻³)", "C on As in GaAs"], "host": {"name": "GaAs", "space_group": "F-43m", "conventional_vectors_ang": {"a": [5.668, 0.0, 0.0], "b": [0.0, 5.668, 0.0], "c": [0.0, 0.0, 5.668]}, "about": "Its lattice was relaxed beforehand in our DFT code, with r²SCAN.", "conduction_edge_at": "Γ", "valence_edge_at": "Γ"}, "cell": {"about": "One neutral dopant in a periodic cell with the undoped lattice, so the dopants form an ordered array, all of them substitutional, with no pairs, clusters or compensating defects. It doesn't show whether so much can be dissolved, or how much of it would be active in a real sample. In particular, one neutral dopant can't form a negative DX centre by taking another's electron.", "formula": "Ga32As31C", "nearest_dopants_apart_ang": 11.3, "vectors_ang": [[11.336, 0.0, 0.0], [0.0, 11.336, 0.0], [0.0, 0.0, 11.336]]}, "structure": {"method": "r²SCAN in VASP 6.6.1 (our patched build), on a k-mesh of 3×3×3, through Γ, with our own optimiser. PBEsol first relaxed 6 starts with no symmetry in a cell of 64 atoms: the dopant on its site, with its neighbours moved out or in, with a bond broken in either of two ways, and shaken. r²SCAN then relaxed the lowest few there, each with the symmetry that it nearly had, and the best once more with no symmetry and a bond stretched. A form with less symmetry is taken only if it's lower by about 0.03 eV. In r²SCAN, a dopant whose valence differs from the replaced atom's began with a moment, and unless one is given lost it, or was lower without it. A hybrid's own relaxation, which wasn't run, might trap a carrier that this leaves free.", "site": "As site, beside 4 Ga", "point_group": "-43m", "keeps_the_site's_symmetry": true, "dopant's_move_ang": 0.0, "bonds_ang": ["Ga 2.055", "Ga 2.055", "Ga 2.055", "Ga 2.055"], "the_replaced_atom's_bonds_ang": ["Ga 2.454", "Ga 2.454", "Ga 2.454", "Ga 2.454"], "atoms_near_the_dopant_ang": ["C 0.000 0.000 0.000", "Ga 1.187 -1.187 1.187", "Ga 1.187 1.187 -1.187", "Ga -1.187 -1.187 -1.187", "Ga -1.187 1.187 1.187", "As -0.016 2.771 2.771", "As 0.016 2.771 -2.771", "As 0.016 -2.771 2.771", "As -0.016 -2.771 -2.771", "As 2.771 -0.016 2.771", "As 2.771 0.016 -2.771", "As 2.771 2.771 -0.016", "As 2.771 -2.771 0.016", "As -2.771 0.016 2.771", "As -2.771 -0.016 -2.771", "As -2.771 2.771 0.016", "As -2.771 -2.771 -0.016"]}, "lattice_strain": {"method": "r²SCAN in VASP 6.6.1 (our patched build): the doped cell's stress, less the undoped cell's and corrected for the plane waves' cutoff and the forces left on its atoms, over the host's stiffness. This is the strain that would free the cell, to first order, averaged over the dopant's orientations. It includes the free carriers' own effect. The bands below are at the undoped lattice, and the gap's further change is the undoped host's under this strain, in r²SCAN.", "known_error": "Against measured lattices, for 17 dopants in Si, Ge, diamond, GaAs, GaSb and two oxides, the median error in the strain over the dopants' density was 0.25 Å³, or 9%, with every sign right, which passed our check. In those oxides, Nb's in SrTiO₃ was 1% too large, and Sn's in In₂O₃ 37% too small. It has no layered host.", "mean_linear_strain_percent": -0.617, "linear_strain_over_the_dopants'_density_ang3": -8.99, "gap's_further_change_eV": 0.148}, "bands": {"method": "Each method is a self-consistent run in VASP 6.6.1 (our patched build) on the structure above, with a Gaussian smearing of 0.08 eV and no spin–orbit coupling. Our own script unfolds its orbitals by projecting them on the host's Bloch states. A doped cell's band edge is where most of the weight of the host's edge state has gone, so the dopant's own states may lie in the gap beyond it. Where the dopant splits degenerate states, an edge or valley is the mean of those that fold onto one k-point of the cell. Changes are from the same cell with no dopant, and an edge's own shift is against the mean potential at the cores of the host's atoms beyond the dopant's neighbours. A share on an atom is that of the weight within all the atoms' spheres. Carriers count as free where over half of their orbital (or 35%, if that gives a whole number of them) lies on the host's few states nearest the edge, or nearly all on its nearest dozen, and the edge itself holds some. Two filled orbitals that share one such state evenly count as one. The plane waves reach 430 eV, with the PAW files As_GW, C_GW and Ga_d_GW. The undoped host's Fermi surface for that many carriers comes from fine k-meshes of its primitive cell, in the same method, at 0 K, and gives the rigid bands' values. The unfolded band's shift and slope at 4 pairs of k-points then give the values with the dopant, and those with the same carriers in a uniform background in its place. Those points lie away from the array's Bragg planes, on HSE06's surface for the nearest of 0.5, 1, 2 or 3 carriers in the cell. An ordered array also slows an orbital just by mixing in the host's states that it folds nearby, as a random alloy wouldn't. So the slope is divided by that which the same mixture of up to 14 of the nearest would have in the rigid bands. The Fermi level and the edges keep the array's repulsion between those states, except among nearly level ones, whose mean is taken. The optical mass is ne²/ε₀ωp², with ωp unscreened, so a measured plasma edge lies lower by about √ε∞. It has no enhancement by phonons. None of these functionals has the carriers' dynamical screening, which narrows a real doped crystal's gap, and only the hybrid has part of their exchange. The absorption edge is the lowest vertical transition that the carriers don't block, whether or not it's allowed, with no excitons or band tails. The band that holds no carriers is taken to shift as its edge does. The array folds host states near the valence edge onto each other, and the dopant's self-consistent potential mixes them. The scattering potential is the root-mean-square matrix element between those that first become nearly level, about 0.27 eV from the edge and 0.55 Å⁻¹ apart, times the cell's volume. Where a second band is nearly level at the same wavevector, the mean includes the element with it too, which may be zero by symmetry. In the Born approximation the rate of scattering between them goes as its square. It isn't a mobility, and says nothing of scattering between other states. It's left out where the dopant mixes them strongly with further levels.", "known_error": "The masses missed our check against measured plasma energies: for 10 pairs of host and dopant, HSE06's median error was 32%, and the meta-GGAs' 19 to 34%. In HSE06, Mo in In₂O₃ got no mass, and counts as a miss. P in Ge was within 1%, Sn in In₂O₃ about 10% too light, C in GaAs 45% too heavy, and Nb in SrTiO₃ 65% too light. Two labs' masses for Al in ZnO themselves differ by a factor of 1.8. The rise of the absorption edge, or of the Fermi level over the valence edge, missed our check: for 10 donors in oxides and GaN, HSE06's was always above the measured one, by a median of 0.24 eV, or 82%, and the meta-GGAs' by 0.23 to 0.29 eV. It had the right order in 39 of the 41 pairs of one lab's samples that differ by over 0.05 eV. The gap's narrowing by carriers missed our check: for Si in β-Ga₂O₃ and Zn in GaAs, HSE06 gave only about 12% of that inferred from measurements, and the meta-GGAs about 5%. In our tests on F in ZnO and Al in Si, a cutoff of 620 eV with finer grids moved the meta-GGAs' change of gap, Fermi level and mass by at most 1%. For Al in 54 atoms of Si, a finer k-mesh moved HSE06's by 3%, 1% and under 1%. The array's shape matters. For 147 dopants in two shapes of cell, scaled to one concentration, r²SCAN's change of gap differed by a median of 0.012 eV (28% of it), and for one in ten by over 0.04 eV, or more than its own size. Between two shapes of cell, for 120 donors and acceptors in r²SCAN, the dopant's effect on the Fermi level differed by a median of 0.006 eV (2% of its depth), and for one in ten by over 0.04 eV (9%). Its effect on the mass differed by under 4% of the mass for nine in ten. ", "HSE06, a screened hybrid": {"k_mesh": "2×2×2, shifted off Γ", "spin": "It was run without spin.", "outcome": "Each dopant gives 1 free hole to the host's valence band, or 6.9×10²⁰ cm⁻³.", "undoped_gap_eV": 1.304, "gap_change_eV": -0.183, "conduction_edge": {"shift_eV": -0.131, "weight_kept_percent": 87, "on_the_dopant_percent": 3.3, "split_between": [{"shift_eV": -0.131, "weight_percent": 87}, {"shift_eV": 0.37, "weight_percent": 10}]}, "valence_edge": {"shift_eV": 0.052, "weight_kept_percent": 98, "on_the_dopant_percent": 1.6}, "next_valleys": [{"band": "conduction", "at": "L", "from_the_edge_when_undoped_eV": 0.411, "change_eV": 0.148}], "free_holes": {"with_the_dopant": {"fermi_level_below_the_valence_edge_eV": 0.218, "fermi_level_below_the_conduction_edge_eV": 1.339, "optical_mass_in_electron_masses": 0.403, "unscreened_plasma_energy_eV": 1.53}, "undoped_in_a_uniform_background": {"gap_change_eV": -0.017, "fermi_level_below_the_valence_edge_eV": 0.232, "absorption_edge's_rise_eV": 0.397, "optical_mass_in_electron_masses": 0.395, "unscreened_plasma_energy_eV": 1.55}, "undoped_with_rigid_bands": {"fermi_level_below_the_valence_edge_eV": 0.228, "absorption_edge's_rise_eV": 0.41, "optical_mass_in_electron_masses": 0.397, "unscreened_plasma_energy_eV": 1.54, "states_at_the_fermi_level_per_eV_cm3": 4.7e+21}}, "band_at_the_fermi_surface": {"slope_over_the_undoped_band's": 0.98, "at_each_pair_of_k_points": [0.98, 0.98, 0.98, 0.98], "with_only_the_seven_nearest_put_down_to_the_array": 0.98, "with_the_array's_own_slowing": 0.96, "weight_kept_percent": 96, "on_the_dopant_percent": 1.3, "mostly_in_its_shell": "p", "on_the_replaced_atom_when_undoped_percent": 2.3}, "scattering_potential_for_holes_eV_ang3": 51.0}, "r²SCAN, a meta-GGA": {"k_mesh": "6×6×6, shifted off Γ", "spin": "It was run without spin.", "outcome": "Each dopant gives 1 free hole to the host's valence band, or 6.9×10²⁰ cm⁻³.", "gap_change_eV": -0.162, "conduction_edge": {"shift_eV": -0.134, "weight_kept_percent": 86, "on_the_dopant_percent": 3.4, "split_between": [{"shift_eV": -0.134, "weight_percent": 86}, {"shift_eV": 0.365, "weight_percent": 11}]}, "valence_edge": {"shift_eV": 0.028, "weight_kept_percent": 98, "on_the_dopant_percent": 1.7}, "next_valleys": [{"band": "conduction", "at": "L", "from_the_edge_when_undoped_eV": 0.409, "change_eV": 0.151}], "free_holes": {"with_the_dopant": {"fermi_level_below_the_valence_edge_eV": 0.211, "fermi_level_below_the_conduction_edge_eV": 0.975, "optical_mass_in_electron_masses": 0.413, "unscreened_plasma_energy_eV": 1.51}, "undoped_in_a_uniform_background": {"gap_change_eV": 0.006, "fermi_level_below_the_valence_edge_eV": 0.224, "absorption_edge's_rise_eV": 0.414, "optical_mass_in_electron_masses": 0.404, "unscreened_plasma_energy_eV": 1.53}, "undoped_with_rigid_bands": {"fermi_level_below_the_valence_edge_eV": 0.225, "absorption_edge's_rise_eV": 0.409, "optical_mass_in_electron_masses": 0.402, "unscreened_plasma_energy_eV": 1.53, "states_at_the_fermi_level_per_eV_cm3": 4.7e+21}, "rigid_bands'_change_with_spin_orbit_coupling": {"fermi_level's_depth_eV": 0.097, "optical_mass_percent": 24}}, "band_at_the_fermi_surface": {"slope_over_the_undoped_band's": 0.97, "at_each_pair_of_k_points": [0.97, 0.97, 0.97, 0.97], "with_only_the_seven_nearest_put_down_to_the_array": 0.97, "with_the_array's_own_slowing": 0.95, "weight_kept_percent": 96, "on_the_dopant_percent": 1.4, "mostly_in_its_shell": "p", "on_the_replaced_atom_when_undoped_percent": 2.3}, "scattering_potential_for_holes_eV_ang3": 48.0}, "TASK, a meta-GGA made for band gaps": {"k_mesh": "6×6×6, shifted off Γ", "spin": "It was run without spin.", "outcome": "Each dopant gives 1 free hole to the host's valence band, or 6.9×10²⁰ cm⁻³.", "gap_change_eV": -0.213, "conduction_edge": {"shift_eV": -0.178, "weight_kept_percent": 80, "on_the_dopant_percent": 3.9, "split_between": [{"shift_eV": -0.178, "weight_percent": 80}, {"shift_eV": 0.3, "weight_percent": 17}]}, "valence_edge": {"shift_eV": 0.035, "weight_kept_percent": 98, "on_the_dopant_percent": 1.7}, "next_valleys": [{"band": "conduction", "at": "L", "from_the_edge_when_undoped_eV": 0.337, "change_eV": 0.194}], "free_holes": {"with_the_dopant": {"fermi_level_below_the_valence_edge_eV": 0.223, "fermi_level_below_the_conduction_edge_eV": 1.56, "optical_mass_in_electron_masses": 0.404, "unscreened_plasma_energy_eV": 1.53}, "undoped_in_a_uniform_background": {"gap_change_eV": 0.009, "fermi_level_below_the_valence_edge_eV": 0.235, "absorption_edge's_rise_eV": 0.418, "optical_mass_in_electron_masses": 0.396, "unscreened_plasma_energy_eV": 1.55}, "undoped_with_rigid_bands": {"fermi_level_below_the_valence_edge_eV": 0.236, "absorption_edge's_rise_eV": 0.41, "optical_mass_in_electron_masses": 0.394, "unscreened_plasma_energy_eV": 1.55, "states_at_the_fermi_level_per_eV_cm3": 4.6e+21}}, "band_at_the_fermi_surface": {"slope_over_the_undoped_band's": 0.98, "at_each_pair_of_k_points": [0.97, 0.98, 0.98, 0.98], "with_only_the_seven_nearest_put_down_to_the_array": 0.97, "with_the_array's_own_slowing": 0.96, "weight_kept_percent": 96, "on_the_dopant_percent": 1.4, "mostly_in_its_shell": "p", "on_the_replaced_atom_when_undoped_percent": 2.3}, "scattering_potential_for_holes_eV_ang3": 49.0}, "LAK, a meta-GGA made for gaps and bonding": {"k_mesh": "6×6×6, shifted off Γ", "spin": "It was run without spin.", "outcome": "Each dopant gives 1 free hole to the host's valence band, or 6.9×10²⁰ cm⁻³.", "gap_change_eV": -0.208, "conduction_edge": {"weight_kept_percent": 77, "on_the_dopant_percent": 3.8, "split_between": [{"weight_percent": 77}, {"shift_eV": 0.243, "weight_percent": 19}]}, "valence_edge": {"shift_eV": 0.037, "weight_kept_percent": 98, "on_the_dopant_percent": 1.8}, "next_valleys": [{"band": "conduction", "at": "L", "from_the_edge_when_undoped_eV": 0.269, "change_eV": 0.195}], "free_holes": {"with_the_dopant": {"fermi_level_below_the_valence_edge_eV": 0.208, "fermi_level_below_the_conduction_edge_eV": 1.414, "optical_mass_in_electron_masses": 0.43, "unscreened_plasma_energy_eV": 1.48}, "undoped_in_a_uniform_background": {"gap_change_eV": 0.0, "fermi_level_below_the_valence_edge_eV": 0.221, "absorption_edge's_rise_eV": 0.393, "optical_mass_in_electron_masses": 0.421, "unscreened_plasma_energy_eV": 1.5}, "undoped_with_rigid_bands": {"fermi_level_below_the_valence_edge_eV": 0.222, "absorption_edge's_rise_eV": 0.393, "optical_mass_in_electron_masses": 0.419, "unscreened_plasma_energy_eV": 1.5, "states_at_the_fermi_level_per_eV_cm3": 4.9e+21}}, "band_at_the_fermi_surface": {"slope_over_the_undoped_band's": 0.97, "at_each_pair_of_k_points": [0.97, 0.98, 0.97, 0.97], "with_only_the_seven_nearest_put_down_to_the_array": 0.97, "with_the_array's_own_slowing": 0.95, "weight_kept_percent": 96, "on_the_dopant_percent": 1.4, "mostly_in_its_shell": "p", "on_the_replaced_atom_when_undoped_percent": 2.2}, "scattering_potential_for_holes_eV_ang3": 48.0}}, "run_times": ["PBEsol relaxation of a doped cell in VASP, 6 runs (64 atoms): 252 to 683 s each on 8 vCPUs (AMD EPYC).", "r²SCAN relaxation of a doped cell in VASP, 3 runs (64 atoms): 1,280 to 4,492 s each on 32 vCPUs (AMD EPYC, Intel Xeon).", "r²SCAN bands of the doped cell in VASP (64 atoms): 1,350 s on 32 vCPUs (AMD EPYC).", "r²SCAN stress of the doped cell in VASP (64 atoms): 1,689 s on 32 vCPUs (AMD EPYC).", "r²SCAN stress of the undoped cell in VASP (64 atoms): 769 s on 32 vCPUs (AMD EPYC).", "r²SCAN bands of the undoped cell in VASP (64 atoms): 922 s on 32 vCPUs (AMD EPYC).", "r²SCAN bands of the undoped cell with carriers in a uniform background in VASP (64 atoms): 942 s on 32 vCPUs (AMD EPYC).", "TASK bands of the doped cell in VASP (64 atoms): 1,552 s on 32 vCPUs (Intel Xeon).", "TASK bands of the undoped cell in VASP (64 atoms): 847 s on 32 vCPUs (AMD EPYC).", "TASK bands of the undoped cell with carriers in a uniform background in VASP (64 atoms): 1,055 s on 32 vCPUs (AMD EPYC).", "LAK bands of the doped cell in VASP (64 atoms): 1,399 s on 32 vCPUs (AMD EPYC).", "LAK bands of the undoped cell in VASP (64 atoms): 983 s on 32 vCPUs (AMD EPYC).", "LAK bands of the undoped cell with carriers in a uniform background in VASP (64 atoms): 703 s on 32 vCPUs (Intel Xeon).", "HSE06 bands of the doped cell in VASP (64 atoms): 5,622 s on 32 vCPUs (AMD EPYC).", "HSE06 bands of the undoped cell in VASP (64 atoms): 6,472 s on 32 vCPUs (AMD EPYC).", "HSE06 bands of the undoped cell with carriers in a uniform background in VASP (64 atoms): 5,517 s on 32 vCPUs (AMD EPYC)."]}